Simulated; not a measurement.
{"material": "amorphous Si₅₂Al₃₅B₁₃ oxide", "family": "silicate glasses and oxynitrides", "design": {"base": "Si", "second": "Al", "second_percent": 35, "third": "B", "third_percent": 13, "fourth": null, "fourth_percent": 0, "nitrogen": 0}, "nominal_atomic_percent": {"Al": 12.68, "B": 4.71, "O": 63.77, "Si": 18.84}, "method": "One cell of this glass, which learned potentials quenched from the melt and DFT then relaxed. One cell's values scatter about the glass's. Springs kept the hot anions from pairing. So fast a quench leaves more disorder than a real glass has, and the composition may really crystallise or unmix. VASP then calculated the cells in r²SCAN+rVV10 at one k-point, without spin. A learned potential proposes how the ions follow a strain or a field, and directions in which it slides are pinned. That can leave one cell's modulus a fifth too high. The moduli are Voigt's averages, an upper bound. Neighbours are counted within 1.32 times the cation's usual distance to its three nearest anions, and their means are over the cations. The mean bond length averages each kind of bond's median. The formation energy is from the elements' crystals and molecules, with no correction. The electrons' responses are plain r²SCAN's. The spectrum is of independent electrons on a finer mesh, with the empty bands raised by HSE06's shift. Tauc's line is fitted where α is 30,000 to 200,000 per cm, and no gap is given where it ends well below the cells' lowest transitions. The index is at 633 nm, from ε∞ in a finite field, with that spectrum's dispersion.", "check_against_measurements": {"summary": "Against measurements on dense films and bulk glasses of oxides and oxynitrides, this method's mean error, and its root-mean-square error in a change, were: density 1% low and 5% (45 cases); Young's modulus 18% low and 21% (29 cases); index 1% high and 3% (34 cases); dielectric constant κ 3% low and 37% (76 cases); Tauc gap 13% low and 23% (31 cases, and 1 with no value). Over amorphous materials of all sorts, they were 1% high and 2% for 50 bond lengths, and 1% high and 13% for 53 coordination numbers. No formation energy or thermal conductivity was compared.", "properties": {"density": {"bar": "met", "least_change_taken_as_resolved": "12%"}, "Young's modulus": {"bar": "missed, with an error in a change of 21% (23% among films), against a bar of 11% and 64% for predicting no change", "least_change_taken_as_resolved": "26%"}, "refractive index": {"bar": "missed, with an error in a change of 4.1% among films, against a bar of 3.5% and 19% for predicting no change", "least_change_taken_as_resolved": "7%"}, "dielectric constant κ": {"bar": "missed, with an error in a change of 37% (45% among films), against a bar of 15% and 90% for predicting no change", "least_change_taken_as_resolved": "57%"}, "Tauc gap": {"bar": "missed, with an error in a change of 23%, against a bar of 9% and 39% for predicting no change", "least_change_taken_as_resolved": "26%"}, "mean bond length": {"bar": "missed, with an error in a change of 2.7% among films, against a bar of 2% and 22% for predicting no change", "least_change_taken_as_resolved": "4%"}, "mean coordination number": {"bar": "missed, with an error in a change of 13% (15% among films), against a bar of 10% and 69% for predicting no change", "least_change_taken_as_resolved": "17%"}}}, "atoms_in_the_cell": {"Al": 12, "B": 4, "O": 62, "Si": 19}, "density_g_per_cm3": 2.449, "youngs_modulus_gpa": 84.722, "mean_coordination": 4.029, "mean_bond_length_angstrom": 1.659, "formation_energy_ev_per_atom": -2.96, "static_dielectric_constant": 5.669, "refractive_index": 1.524, "tauc_gap_ev": 6.673, "bulk_modulus_gpa": 55.571, "shear_modulus_gpa": 34.0, "electronic_dielectric_constant": 2.297, "hse06_gap_between_levels_at_gamma_ev": 6.164, "failures": [], "structure_from_the_learned_potential": {"cubic_cell_side_angstrom": 10.882, "positions_angstrom": {"Al": [[6.667, 2.528, 8.102], [3.168, 7.67, 6.533], [5.96, 4.212, 4.071], [6.311, 4.043, 10.426], [7.14, 1.623, 5.494], [8.766, 10.543, 1.244], [6.389, 1.943, 2.287], [6.362, 0.232, 10.197], [4.513, 9.893, 3.77], [2.287, 2.766, 0.716], [2.698, 6.559, 9.355], [1.662, 5.479, 2.2]], "B": [[10.833, 3.816, 1.933], [7.256, 8.545, 0.175], [0.224, 5.51, 10.756], [1.697, 0.021, 3.224]], "O": [[2.904, 4.316, 1.587], [3.528, 1.855, 5.063], [2.49, 6.814, 2.774], [5.703, 1.813, 6.655], [8.432, 7.929, 10.821], [1.378, 5.922, 10.275], [5.327, 3.287, 9.115], [5.207, 3.344, 2.539], [9.931, 5.302, 10.084], [10.569, 8.038, 9.275], [2.913, 10.429, 3.493], [4.689, 8.262, 3.197], [0.843, 10.258, 2.37], [2.797, 3.015, 9.98], [4.132, 9.818, 1.003], [7.141, 1.239, 9.11], [0.687, 5.919, 5.29], [9.821, 3.888, 7.919], [9.22, 6.846, 4.63], [0.194, 5.251, 1.247], [5.0, 4.004, 5.48], [10.821, 8.083, 1.121], [7.168, 3.302, 0.919], [6.425, 9.789, 7.508], [5.293, 0.441, 2.809], [0.671, 2.872, 1.254], [0.307, 8.193, 3.861], [3.454, 2.972, 7.413], [5.17, 4.999, 0.407], [6.988, 5.579, 4.331], [3.625, 5.259, 8.737], [1.233, 1.184, 3.838], [0.656, 4.343, 3.238], [4.726, 5.62, 3.051], [3.052, 1.381, 1.392], [9.832, 10.183, 10.796], [3.48, 7.747, 10.35], [7.608, 4.14, 9.209], [1.891, 7.26, 7.881], [5.536, 1.213, 0.554], [6.039, 7.935, 0.211], [8.204, 1.276, 1.641], [10.654, 8.033, 6.558], [2.422, 9.146, 5.967], [1.161, 9.796, 8.113], [1.368, 3.279, 5.483], [7.25, 9.954, 0.387], [6.924, 2.503, 3.982], [5.137, 9.838, 9.621], [1.563, 0.814, 6.426], [7.219, 8.034, 5.678], [8.149, 5.585, 6.64], [7.678, 10.854, 5.465], [9.477, 3.577, 2.128], [9.209, 9.548, 2.574], [3.636, 6.747, 5.18], [9.396, 2.755, 10.44], [3.704, 10.663, 7.671], [5.288, 9.858, 5.284], [4.413, 8.082, 7.688], [7.846, 2.863, 6.678], [9.76, 3.969, 5.258]], "Si": [[3.701, 3.673, 8.848], [3.872, 6.964, 3.612], [10.677, 7.298, 5.102], [10.733, 8.993, 2.517], [4.617, 8.71, 10.817], [8.891, 4.142, 6.606], [8.695, 2.734, 1.019], [0.389, 4.38, 4.858], [9.235, 4.019, 9.418], [6.744, 9.592, 5.901], [1.906, 1.775, 5.178], [4.506, 4.613, 1.793], [4.336, 0.477, 1.442], [7.789, 6.541, 5.312], [9.973, 8.586, 10.68], [4.391, 2.698, 6.136], [2.23, 10.355, 7.007], [0.579, 8.294, 7.947], [4.886, 9.577, 7.957]]}}, "structure_relaxed_by_dft": {"cubic_cell_side_angstrom": 10.868, "positions_angstrom": {"Al": [[6.663, 2.525, 8.095], [3.163, 7.641, 6.529], [5.944, 4.21, 4.057], [6.29, 4.04, 10.402], [7.145, 1.63, 5.482], [8.744, 10.53, 1.246], [6.368, 1.934, 2.285], [6.337, 0.235, 10.199], [4.512, 9.881, 3.785], [2.269, 2.758, 0.718], [2.676, 6.534, 9.344], [1.66, 5.472, 2.193]], "B": [[10.804, 3.831, 1.94], [7.24, 8.53, 0.184], [0.2, 5.518, 10.755], [1.705, 0.033, 3.196]], "O": [[2.892, 4.308, 1.581], [3.54, 1.839, 5.04], [2.496, 6.811, 2.753], [5.707, 1.808, 6.643], [8.417, 7.918, 10.807], [1.358, 5.916, 10.268], [5.312, 3.284, 9.095], [5.19, 3.332, 2.53], [9.89, 5.303, 10.086], [10.548, 8.029, 9.256], [2.926, 10.425, 3.467], [4.696, 8.252, 3.205], [0.852, 10.251, 2.344], [2.786, 2.996, 9.969], [4.108, 9.8, 0.995], [7.123, 1.239, 9.113], [0.697, 5.92, 5.301], [9.827, 3.883, 7.917], [9.223, 6.831, 4.606], [0.174, 5.267, 1.264], [4.984, 4.002, 5.469], [10.818, 8.074, 1.107], [7.146, 3.304, 0.909], [6.438, 9.768, 7.507], [5.288, 0.427, 2.814], [0.656, 2.889, 1.252], [0.326, 8.189, 3.85], [3.443, 2.94, 7.399], [5.153, 4.999, 0.396], [6.981, 5.569, 4.329], [3.593, 5.238, 8.708], [1.238, 1.194, 3.818], [0.661, 4.351, 3.242], [4.722, 5.603, 3.051], [3.029, 1.382, 1.409], [9.807, 10.177, 10.781], [3.465, 7.727, 10.327], [7.591, 4.124, 9.186], [1.885, 7.246, 7.865], [5.511, 1.21, 0.571], [6.021, 7.92, 0.224], [8.177, 1.278, 1.645], [10.634, 8.038, 6.543], [2.437, 9.126, 5.958], [1.172, 9.782, 8.104], [1.399, 3.286, 5.476], [7.229, 9.944, 0.399], [6.907, 2.507, 3.973], [5.134, 9.816, 9.608], [1.569, 0.809, 6.404], [7.233, 8.026, 5.675], [8.166, 5.584, 6.631], [7.69, 10.85, 5.46], [9.445, 3.583, 2.142], [9.206, 9.537, 2.572], [3.626, 6.718, 5.173], [9.38, 2.748, 10.433], [3.715, 10.655, 7.658], [5.297, 9.85, 5.293], [4.415, 8.067, 7.669], [7.842, 2.862, 6.671], [9.766, 3.949, 5.256]], "Si": [[3.683, 3.652, 8.83], [3.87, 6.953, 3.608], [10.673, 7.297, 5.089], [10.732, 8.983, 2.504], [4.6, 8.694, 10.798], [8.894, 4.132, 6.601], [8.671, 2.738, 1.025], [0.406, 4.38, 4.861], [9.218, 4.012, 9.409], [6.761, 9.584, 5.899], [1.917, 1.776, 5.161], [4.493, 4.605, 1.785], [4.306, 0.466, 1.46], [7.793, 6.532, 5.3], [9.956, 8.58, 10.661], [4.391, 2.685, 6.124], [2.239, 10.342, 6.995], [0.576, 8.285, 7.933], [4.895, 9.56, 7.941]]}}, "run_times": ["melt and quench on the learned potential PET-MAD-S 1.6, 6 runs (97 to 102 atoms): 4,353 to 7,161 s each on 4 vCPUs (AMD EPYC, Intel Xeon).", "r²SCAN+rVV10 relaxation in VASP, 6 runs (97 to 102 atoms): 160 to 414 s each on 16 vCPUs (AMD EPYC, Intel Xeon).", "r²SCAN response to a field in VASP, 4 runs (97 to 102 atoms): 748 to 1,734 s each on 16 vCPUs (AMD EPYC, Intel Xeon).", "r²SCAN response to a field in VASP (again, by damped steps, as the Born charges had missed their sum rule), 3 runs (102 atoms): 1,578 to 2,540 s each on 16 vCPUs (AMD EPYC).", "r²SCAN+rVV10 force constants in VASP, 4 runs (97 to 102 atoms): 486 to 715 s each on 16 vCPUs (AMD EPYC).", "r²SCAN+rVV10 elastic constants in VASP, 6 runs (97 to 102 atoms): 672 to 2,057 s each on 16 vCPUs (AMD EPYC, Intel Xeon).", "HSE06 levels in VASP, 4 runs (97 to 102 atoms): 112 to 186 s each on 16 vCPUs (AMD EPYC, Intel Xeon).", "r²SCAN optical spectrum in VASP, 4 runs (97 to 102 atoms): 399 to 423 s each on 16 vCPUs (AMD EPYC, Intel Xeon)."]}